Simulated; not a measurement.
{"formula": "K3CoF6", "space_group": "C2/m", "property": "electronic permittivity and Born charges", "method": {"name": "HSE06 perturbation theory, with the ions held, on the structure from r²SCAN+U (U = 2.3 eV on Co), in its magnetic order", "program": "dft", "known_error": "In our tests of HSE06 on 15 magnetic insulators, beside four in which it gave no value or didn't finish, the electronic permittivity was typically 6% from the measured one, and no crystal's mean error was much over 10%, except in two compounds of Eu, whose values were 20 and 51% too high."}, "notes": ["The indices and the reflectance, at normal incidence, hold well below the gap and above the vibrations, and the polarisability is by Clausius and Mossotti's relation. A single permittivity is a mean over directions, and the single index and the reflectance follow from the mean electronic permittivity. The principal indices are listed lowest first, and the birefringence is their spread.", "Tensors have x along a and y in the plane of a and b, and a Born tensor is that of the atom at its site's listed position, with a row for each direction of the field. An element's sites are numbered in the structure's order.", "The structure's stability wasn't tested in HSE06.", "The remaining notes are on the crystal's structure and ground state.", "In our tests on five chlorides and bromides, the gap in r²SCAN with a U was up to 1.5 eV too narrow. We have tested no fluoride, whose gap may be several eV too narrow.", "r²SCAN+U can choose the wrong magnetic order, or give one to a crystal that really has none.", "With a U, an order of the d orbitals can distort a crystal far more than it really does."], "structure": {"cell": {"a": 10.35, "b": 6.025, "c": 6.216, "beta": 122.82}, "sites": [["K", "2a", 0, 0, 0], ["K", "4i", 0.2415, 0, 0.7308], ["Co", "2d", 0, 0.5, 0.5], ["F", "4i", 0.2909, 0, 0.1975], ["F", "8j", 0.055, 0.2738, 0.349]], "relaxed_in": "r²SCAN+U (U = 2.3 eV on Co)", "starting_structure": "a calculated one from the Materials Cloud three-dimensional crystals database, as copied in the data set Massive Atomic Diversity"}, "values": {"electronic_permittivity": 2.07, "refractive_index": 1.44, "principal_refractive_indices": [1.432, 1.439, 1.44], "birefringence": 0.008, "reflectance_below_the_gap": 0.032, "electronic_polarisability_Å3_per_formula_unit": 10.2, "electronic_permittivity_tensor": [[2.07, 0, -0.01], [0, 2.07, 0], [-0.01, 0, 2.06]], "born_charges_e": [{"site": "K1", "mean": 1.25, "tensor": [[1.22, 0, -0.07], [0, 1.19, 0], [0.06, 0, 1.34]]}, {"site": "K2", "mean": 1.17, "tensor": [[1.16, 0, 0], [0, 1.19, 0], [-0.05, 0, 1.17]]}, {"site": "Co", "mean": 3.01, "tensor": [[3.07, 0, -0.07], [0, 3.07, 0], [-0.09, 0, 2.9]]}, {"site": "F1", "mean": -1.1, "tensor": [[-1.1, 0, -0.42], [0, -0.82, 0], [-0.4, 0, -1.37]]}, {"site": "F2", "mean": -1.1, "tensor": [[-1.1, 0.34, 0.24], [0.36, -1.25, -0.27], [0.23, -0.25, -0.96]]}]}, "ground_state": {"method": "r²SCAN+U", "program": "dft", "energy_above_hull_meV_per_atom": 6, "magnetic_order": "antiferromagnetic"}, "notes_on_the_results": {"notes": ["The remaining notes are on the crystal's structure and ground state.", "The crystal's relaxation began in space group Fm-3m with 10 atoms in the primitive cell, and didn't keep that symmetry.", "The crystal lies 6 meV per atom above another structure of this formula, one built by analogy with a form of Na₃NiF₆, in space group P2_1/c."]}, "run_times": {"this_property": ["HSE06 single point (20 atoms, 15 k-points, spin-polarised): 4.6 min on 16 vCPUs (AMD EPYC).", "HSE06 DFPT permittivity and Born charges with their ground state (20 atoms, 15 k-points, further k-points of its own for the field's response, spin-polarised): 96 s on 32 vCPUs (AMD EPYC).", "Together these used 2.1 vCPU-hours."]}}